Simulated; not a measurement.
{"material": "amorphous Lu₂Zn₂O₅ on Si", "family": "amorphous insulators on silicon, germanium and other cubic channels", "design": {"channel": "Si", "host": "Lu", "guest": "Zn", "share": 0.5, "nitrogen": 0}, "what": "one cell of amorphous Lu₂Zn₂O₅", "formula": "Lu26Zn26O65", "method": "Quenched from the melt with the learned potential PET-MAD, which also gave the vibrations, and relaxed with its cell in r²SCAN (our DFT code). The gap with vibrations is from one snapshot, so its difference from the gap at rest is noisy. A gap is at Γ. It passes over one filled level for every 20 anions, and up to as many empty ones that are spread over fewer than ten atoms. The optical permittivity is from r²SCAN in VASP.", "check_against_measurements": {"summary": "This method failed its check, against internal photoemission from one group on 12 channels and photoemission from seven groups on silicon. Between channels, a change in the insulator's conduction edge over the channel's valence edge was 0.68 eV off (root mean square), where 0.5 was allowed and predicting no change gives 0.70. A change of insulator was 0.69 eV off for electrons, against 0.64, and 0.87 for holes, against 0.92. Without silica, both were about twice as far off as predicting no change. Against internal photoemission, the conduction edges of insulators other than silica lay 0.5 eV too low on silicon, on average, and 0.5 eV too high on germanium. Barriers for holes were 0.7 eV too high on average, and Al₂O₃'s and HfO₂'s on silicon 0.9 to 2.3 eV too high. Nine of the alloy channels weren't compared, SiGe among them. The channel's gap, which the barrier for electrons subtracts, is unchecked, as are the density, the permittivity and the bonds.", "properties": {}}, "caveats": ["By our own rule, a cell is partly crystallised if its cations' strongest Bragg peak is over half a perfect crystal's. Glassy ones have 0.15 to 0.4 of it, and some lie between.", "The hybrid's gaps of these glasses can miss those of real films by about 2 eV either way. Silica's is 9.9 eV against a measured 8.9 (Afanas'ev and Stesmans, 2000)."], "quench_ps": 15.3, "partly_crystallised": false, "density_g_cm3": 7.966, "optical_permittivity_zz": 3.883, "gap_ev": {"r2scan": 2.564, "hse06": 3.744, "dielectric_dependent_pbe0": 4.546, "dielectric_dependent_pbe0_with_vibrations": 4.421}, "cations": {"Lu": {"anions_around": 6.192, "median_bond_angstrom": 2.241}, "Zn": {"anions_around": 3.923, "median_bond_angstrom": 1.968}}, "largest_force_left_ev_angstrom": 0.024, "structure_from_learned_potential": {"lattice_angstrom": [[11.423, 0.0, 0.0], [0.0, 11.423, 0.0], [0.0, 0.0, 11.423]], "sites_fractional": [["O", 0.9719, 0.8158, 0.2745], ["O", 0.0366, 0.5653, 0.8857], ["Zn", 0.8732, 0.4801, 0.4731], ["O", 0.1625, 0.2587, 0.5454], ["Lu", 0.4124, 0.9402, 0.1989], ["Lu", 0.3574, 0.4905, 0.2987], ["Lu", 0.8083, 0.0828, 0.55], ["Lu", 0.5223, 0.5039, 0.5191], ["O", 0.1675, 0.6471, 0.5542], ["Zn", 0.6381, 0.2436, 0.7077], ["O", 0.5356, 0.8075, 0.1411], ["Lu", 0.1387, 0.4059, 0.8842], ["Zn", 0.8648, 0.6637, 0.2865], ["O", 0.9702, 0.8182, 0.6548], ["Lu", 0.6794, 0.5415, 0.7938], ["Zn", 0.5459, 0.7329, 0.3033], ["Lu", 0.7939, 0.7492, 0.5949], ["O", 0.9907, 0.0765, 0.581], ["O", 0.8312, 0.7248, 0.0227], ["Lu", 0.0254, 0.2091, 0.407], ["O", 0.7874, 0.2618, 0.6128], ["Lu", 0.6559, 0.472, 0.2414], ["O", 0.1085, 0.0663, 0.8757], ["Lu", 0.2076, 0.1514, 0.1862], ["O", 0.6327, 0.0794, 0.6294], ["O", 0.3302, 0.451, 0.9157], ["Lu", 0.3994, 0.6021, 0.0], ["Zn", 0.652, 0.9283, 0.1079], ["O", 0.0868, 0.8188, 0.988], ["O", 0.9043, 0.6604, 0.4548], ["O", 0.382, 0.0873, 0.544], ["O", 0.5639, 0.0688, 0.1405], ["O", 0.4594, 0.8711, 0.3697], ["Lu", 0.9382, 0.8813, 0.0803], ["O", 0.1988, 0.249, 0.0067], ["O", 0.0638, 0.0258, 0.1192], ["O", 0.0477, 0.2475, 0.2173], ["O", 0.6478, 0.1447, 0.8665], ["O", 0.2425, 0.8501, 0.2033], ["Lu", 0.0104, 0.1935, 0.0083], ["Zn", 0.8409, 0.9069, 0.3435], ["Zn", 0.2676, 0.1221, 0.9073], ["Zn", 0.1569, 0.6719, 0.9463], ["Zn", 0.2052, 0.6922, 0.2003], ["O", 0.4842, 0.5553, 0.1561], ["O", 0.3234, 0.0406, 0.052], ["O", 0.1745, 0.7302, 0.7842], ["O", 0.8632, 0.1204, 0.3748], ["Zn", 0.8919, 0.3528, 0.7231], ["O", 0.3051, 0.3264, 0.217], ["Zn", 0.4267, 0.3303, 0.8408], ["Lu", 0.068, 0.8931, 0.8108], ["Zn", 0.0723, 0.6994, 0.4231], ["O", 0.1878, 0.9759, 0.6804], ["O", 0.1838, 0.8616, 0.4424], ["O", 0.48, 0.2672, 0.0166], ["O", 0.6674, 0.2974, 0.1762], ["O", 0.3406, 0.7779, 0.9755], ["Zn", 0.3539, 0.9801, 0.693], ["Lu", 0.6576, 0.6802, 0.0654], ["O", 0.6187, 0.1487, 0.3762], ["Zn", 0.6619, 0.2908, 0.4681], ["O", 0.9134, 0.5392, 0.1895], ["Lu", 0.7565, 0.1407, 0.2231], ["O", 0.8913, 0.9388, 0.8962], ["O", 0.011, 0.399, 0.3949], ["O", 0.1392, 0.0758, 0.3516], ["O", 0.2183, 0.5781, 0.0798], ["Zn", 0.0735, 0.9203, 0.5592], ["O", 0.4179, 0.6272, 0.6395], ["O", 0.6527, 0.6095, 0.6166], ["O", 0.7184, 0.4448, 0.4214], ["Lu", 0.6798, 0.3129, 0.9794], ["Lu", 0.4932, 0.2294, 0.2385], ["O", 0.6761, 0.8385, 0.7189], ["O", 0.4448, 0.6328, 0.3958], ["Lu", 0.1426, 0.4543, 0.5258], ["O", 0.6953, 0.6654, 0.2579], ["O", 0.7494, 0.9062, 0.4803], ["O", 0.3294, 0.4319, 0.4842], ["O", 0.9587, 0.4726, 0.6195], ["Zn", 0.4826, 0.8435, 0.9224], ["Lu", 0.3391, 0.7517, 0.498], ["Lu", 0.0217, 0.6273, 0.7094], ["Zn", 0.6059, 0.9876, 0.7679], ["Lu", 0.0621, 0.4354, 0.2122], ["Lu", 0.1136, 0.1572, 0.7009], ["Lu", 0.8914, 0.5286, 0.998], ["O", 0.649, 0.8952, 0.9436], ["O", 0.445, 0.9957, 0.8386], ["O", 0.8059, 0.4139, 0.8595], ["Zn", 0.2754, 0.028, 0.4318], ["Lu", 0.5412, 0.9992, 0.4857], ["O", 0.5124, 0.3926, 0.3378], ["O", 0.447, 0.8647, 0.6061], ["Zn", 0.7764, 0.0545, 0.9236], ["O", 0.8342, 0.6586, 0.7697], ["O", 0.5332, 0.3244, 0.5849], ["O", 0.7018, 0.4991, 0.0449], ["Zn", 0.1048, 0.9264, 0.2791], ["O", 0.0188, 0.274, 0.8114], ["Lu", 0.3527, 0.2686, 0.5818], ["Zn", 0.3322, 0.3477, 0.0535], ["O", 0.1721, 0.5778, 0.3198], ["O", 0.1791, 0.4726, 0.7125], ["Zn", 0.5398, 0.7388, 0.6848], ["Zn", 0.2716, 0.6125, 0.7101], ["O", 0.0103, 0.3867, 0.0322], ["O", 0.5823, 0.3777, 0.8152], ["Zn", 0.2247, 0.9023, 0.0326], ["Zn", 0.5002, 0.1008, 0.9742], ["Zn", 0.7858, 0.8019, 0.8592], ["O", 0.3082, 0.2271, 0.7663], ["O", 0.5595, 0.6556, 0.8966], ["O", 0.7931, 0.9565, 0.1877], ["O", 0.3664, 0.0962, 0.2913], ["O", 0.8223, 0.1733, 0.0387]]}, "structure_after_r2scan": {"lattice_angstrom": [[11.341, -0.122, 0.226], [-0.122, 11.378, -0.154], [0.226, -0.154, 11.782]], "sites_fractional": [["O", 0.9493, 0.8261, 0.2655], ["O", 0.0248, 0.561, 0.8841], ["Zn", 0.8787, 0.472, 0.4849], ["O", 0.1714, 0.2535, 0.5494], ["Lu", 0.4028, 0.9318, 0.1869], ["Lu", 0.3581, 0.4808, 0.3051], ["Lu", 0.8077, 0.0863, 0.5549], ["Lu", 0.525, 0.5154, 0.5204], ["O", 0.1686, 0.6381, 0.5646], ["Zn", 0.6427, 0.2567, 0.6915], ["O", 0.5546, 0.8179, 0.1794], ["Lu", 0.1485, 0.4169, 0.8944], ["Zn", 0.8645, 0.6708, 0.2929], ["O", 0.9677, 0.8165, 0.6589], ["Lu", 0.6767, 0.5424, 0.7951], ["Zn", 0.5312, 0.6998, 0.2874], ["Lu", 0.7947, 0.7543, 0.5945], ["O", 0.9925, 0.0737, 0.5816], ["O", 0.8426, 0.7137, 0.0356], ["Lu", 0.0338, 0.2023, 0.4221], ["O", 0.8075, 0.2536, 0.6382], ["Lu", 0.7033, 0.4574, 0.2453], ["O", 0.1102, 0.0683, 0.861], ["Lu", 0.1906, 0.1537, 0.1754], ["O", 0.6219, 0.0908, 0.6192], ["O", 0.3399, 0.4457, 0.9268], ["Lu", 0.3919, 0.6099, 0.0069], ["Zn", 0.658, 0.942, 0.1208], ["O", 0.0867, 0.8359, 0.9814], ["O", 0.9013, 0.6547, 0.4581], ["O", 0.3818, 0.0901, 0.5369], ["O", 0.5408, 0.0536, 0.1149], ["O", 0.4026, 0.8991, 0.3725], ["Lu", 0.935, 0.8856, 0.0811], ["O", 0.1997, 0.2509, 0.0], ["O", 0.0227, 0.0615, 0.1054], ["O", 0.025, 0.2458, 0.2418], ["O", 0.6397, 0.13, 0.8698], ["O", 0.221, 0.8534, 0.191], ["Lu", 0.0128, 0.1943, 0.9706], ["Zn", 0.8279, 0.9328, 0.3413], ["Zn", 0.2684, 0.1228, 0.9014], ["Zn", 0.1328, 0.6785, 0.9444], ["Zn", 0.2042, 0.6894, 0.1965], ["O", 0.4486, 0.5837, 0.1673], ["O", 0.307, 0.0452, 0.0419], ["O", 0.1735, 0.7314, 0.7895], ["O", 0.8649, 0.1165, 0.3839], ["Zn", 0.8992, 0.3565, 0.7378], ["O", 0.256, 0.3508, 0.2099], ["Zn", 0.4278, 0.3293, 0.841], ["Lu", 0.0665, 0.8943, 0.8071], ["Zn", 0.0722, 0.674, 0.4338], ["O", 0.1892, 0.9692, 0.6718], ["O", 0.1524, 0.8316, 0.4401], ["O", 0.4874, 0.2686, 0.0295], ["O", 0.7068, 0.2774, 0.1773], ["O", 0.3755, 0.7988, 0.0104], ["Zn", 0.3565, 0.9836, 0.6856], ["Lu", 0.6611, 0.6844, 0.0747], ["O", 0.5972, 0.1397, 0.3748], ["Zn", 0.6337, 0.29, 0.4392], ["O", 0.899, 0.5203, 0.2102], ["Lu", 0.857, 0.1626, 0.1972], ["O", 0.8912, 0.9342, 0.8964], ["O", 0.0254, 0.3975, 0.4126], ["O", 0.1409, 0.0668, 0.3458], ["O", 0.2025, 0.5933, 0.0601], ["Zn", 0.0706, 0.9175, 0.5592], ["O", 0.421, 0.6297, 0.6415], ["O", 0.6554, 0.6137, 0.6204], ["O", 0.726, 0.434, 0.4289], ["Lu", 0.6826, 0.3075, 0.9776], ["Lu", 0.5231, 0.2111, 0.2237], ["O", 0.6713, 0.8478, 0.7256], ["O", 0.439, 0.6371, 0.4063], ["Lu", 0.1511, 0.4463, 0.5445], ["O", 0.6947, 0.65, 0.2592], ["O", 0.7405, 0.9058, 0.4824], ["O", 0.338, 0.4272, 0.4845], ["O", 0.9626, 0.4736, 0.6282], ["Zn", 0.5064, 0.8403, 0.9117], ["Lu", 0.327, 0.7611, 0.4952], ["Lu", 0.014, 0.6291, 0.7163], ["Zn", 0.6021, 0.0027, 0.7545], ["Lu", 0.0643, 0.429, 0.2249], ["Lu", 0.1198, 0.154, 0.6954], ["Lu", 0.8902, 0.5211, 0.0128], ["O", 0.6636, 0.8682, 0.9685], ["O", 0.4431, 0.98, 0.8308], ["O", 0.8054, 0.4225, 0.8681], ["Zn", 0.298, 0.0454, 0.4025], ["Lu", 0.5421, 0.9922, 0.478], ["O", 0.5241, 0.3895, 0.314], ["O", 0.4482, 0.8651, 0.5965], ["Zn", 0.7688, 0.0443, 0.9211], ["O", 0.828, 0.6635, 0.768], ["O", 0.5399, 0.3368, 0.58], ["O", 0.6973, 0.4931, 0.0588], ["Zn", 0.0994, 0.9049, 0.3031], ["O", 0.0341, 0.2823, 0.8062], ["Lu", 0.3625, 0.2674, 0.584], ["Zn", 0.3359, 0.3434, 0.0619], ["O", 0.174, 0.5812, 0.3141], ["O", 0.1972, 0.4635, 0.7225], ["Zn", 0.5391, 0.748, 0.6755], ["Zn", 0.2723, 0.616, 0.7116], ["O", 0.0133, 0.3835, 0.0415], ["O", 0.5876, 0.3678, 0.8133], ["Zn", 0.2348, 0.8938, 0.0206], ["Zn", 0.4873, 0.0967, 0.9673], ["Zn", 0.7838, 0.8001, 0.8597], ["O", 0.3205, 0.2167, 0.7622], ["O", 0.5632, 0.6482, 0.909], ["O", 0.7985, 0.982, 0.1875], ["O", 0.3578, 0.1144, 0.2586], ["O", 0.8279, 0.1812, 0.0062]]}, "run_times": ["r²SCAN and HSE06 on the channel's crystal in our DFT code (8 atoms): 26 s on 16 vCPUs (Intel Xeon).", "melt, quench and vibrations of the glass with PET-MAD, 6 runs (117 atoms): 1,003 to 3,613 s each on 4 vCPUs (AMD EPYC, Intel Xeon).", "r²SCAN relaxation of the glass in our DFT code, 6 runs (117 atoms): 285 to 1,067 s each on 16 vCPUs (AMD EPYC, Intel Xeon).", "levels of the glass in our DFT code, once with HSE06 and twice with dielectric-dependent PBE0, 6 runs (117 atoms): 685 to 1,386 s each on 16 vCPUs (AMD EPYC, Intel Xeon).", "melt and quench of the insulator on the channel with PET-MAD, 10 runs (230 atoms): 539 to 2,230 s each on 16 vCPUs (AMD EPYC, Intel Xeon).", "r²SCAN relaxation of the stack in our DFT code, 10 runs (230 atoms): 140 to 418 s each on 16 vCPUs (AMD EPYC, Intel Xeon)."]}